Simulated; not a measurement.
{"material": "Au(001) on C-ended WC(0001) (tungsten carbide structure)", "family": "metal films on conducting carbides and nitrides", "design": {"metal": "Au(001)", "substrate": "WC(0001):C"}, "interface": "Au(001) on C-ended WC(0001) (tungsten carbide structure)", "metal_structure": "fcc", "model": "A clean film on a clean face, at 0 K. It is strained to a common cell with at least six of its atoms to a layer, and never to a smaller one or a multiple of that, even where the two lattices match, so it usually meets the face at many different sites. The work of adhesion is the work to part them, or twice the metal's surface energy if that is less. The contact angle follows from it by the Young–Dupré equation.", "method": "r²SCAN+rVV10 with PAW at 450 eV, in the DFT code. The learned potential PET-MAD searched for the face's reconstruction and the film's placing, and DFT relaxed the lowest that it found, with the ceramic's lower half held and the film's outer layers rigid. There is no dipole correction. The metal's surface energy is for the film's own strain, by r²SCAN+rVV10, with its own PAW datasets and a smooth cutoff centred on 420 eV. The crystal was strained in the plane as the film is, and its planes' spacing was relaxed. A slab of eight such planes, with one cell in the plane and so no room to reconstruct, was relaxed, and counted from that crystal. With no strain that method gives 1.38 J/m², against 1.39 at 450 eV in the DFT code. Each material's crystal, the ceramic's surface energy and an insulator's band edges were calculated once beforehand, and aren't among this design's timed runs. The crystals and edges are from the DFT code, and a surface energy whose method isn't given above is from the DFT code.", "check_against_measurements": {"summary": "The work of adhesion was compared with published wetting, mostly read at second hand (Samsonov 1980, Xiao 1996, Nicholas 1998, Frage 2002, and others). Nearly all is of liquid drops, whose works were divided by 0.78, the median ratio of the liquids' measured tensions to the calculated surface energies. Only six pairs on these crystals were scored, too few for a verdict. Changes between Ag, Cu, Co and Ni on TiN were 0.89 J/m² off, against 1.68 for predicting none. The one change of substrate was 2.7 J/m² off, against a single doubtful angle for Co on ZrN, so the least change is supported only for a change of metal. On TiN and TiC, Ag, Cu, Co and Sn came out 0.5 to 1.2 J/m² too high. Pairs that reacted in the laboratory or were disputed were left out, though some are allowed here, such as Co on TiC. The angle was not scored, and the height is unchecked. Those six are all on the rock salt structure. Two that were found later, Cu on Mo₂C and Ag on Ti₂SnC, were missed by 0.1 and 0.2 J/m². The second was calculated to wet fully, so its value is just twice silver's surface energy. The other structures are unchecked, as are films of Sb, Bi and compounds.", "properties": {"work of adhesion": {"bar": "missed, with an error in a change of 1.30 J/m² where at most 0.45 was allowed, on 4 independent changes where 8 were needed", "least_change_taken_as_resolved": "1.5 J/m²"}}}, "caution": "Some of these results are doubtful; see the notes after them.", "work_of_adhesion_J_per_m2": 2.65, "work_to_part_J_per_m2": 2.7, "work_to_part_before_sides_relax_J_per_m2": 3.25, "work_to_part_by_PET_MAD_J_per_m2": 2.66, "given_back_as_sides_relax_J_per_m2": {"film": 0.22, "ceramic": 0.33}, "contact_angle_degrees": 0, "metal_surface_energy_J_per_m2": 1.33, "ceramic_surface_energy_mean_of_both_faces_J_per_m2": 5.39, "first_layer_above_highest_ceramic_atom_angstrom": 1.64, "first_layer_to_nearest_ceramic_atom": {"Au–W": {"least_angstrom": 2.84, "mean_angstrom": 2.89, "film_atoms": 11, "film_atoms_near_the_least": 11, "near_means_within_angstrom": 0.35}, "Au–C": {"least_angstrom": 2.11, "mean_angstrom": 2.22, "film_atoms": 11, "film_atoms_near_the_least": 11, "near_means_within_angstrom": 0.35}}, "in_the_top_angstrom_of_a_cell_of_the_bare_face": "1 C", "area_angstrom2": 87.8, "film_principal_strains": [0.0025, -0.0528], "angle_as_laid_between_film_shortest_in_plane_bond_and_face_shortest_repeat_degrees": 13.9, "k_mesh": [3, 3, 1], "structure_relaxed_by_PET_MAD": {"cell_angstrom": [[8.72, 0.0, 0.0], [2.907, 10.069, 0.0], [0.0, 0.0, 26.236]], "elements": ["W", "W", "W", "W", "W", "W", "W", "W", "W", "W", "W", "W", "C", "C", "C", "C", "C", "C", "C", "C", "C", "C", "C", "C", "W", "W", "W", "W", "W", "W", "W", "W", "W", "W", "W", "W", "C", "C", "C", "C", "C", "C", "C", "C", "C", "C", "C", "C", "W", "W", "W", "W", "W", "W", "W", "W", "W", "W", "W", "W", "C", "C", "C", "C", "C", "C", "C", "C", "C", "C", "C", "C", "Au", "Au", "Au", "Au", "Au", "Au", "Au", "Au", "Au", "Au", "Au", "Au", "Au", "Au", "Au", "Au", "Au", "Au", "Au", "Au", "Au", "Au", "Au", "Au", "Au", "Au", "Au", "Au", "Au", "Au", "Au", "Au", "Au", "Au", "Au", "Au", "Au", "Au", "Au", "Au", "Au", "Au", "Au", "Au"], "positions_angstrom": [[2.906, 10.069, 5.5], [5.813, 10.069, 5.5], [1.453, 2.517, 5.5], [8.72, 10.069, 5.5], [4.36, 2.517, 5.5], [2.906, 5.034, 5.5], [7.266, 2.517, 5.5], [5.813, 5.034, 5.5], [4.36, 7.551, 5.5], [8.72, 5.034, 5.5], [7.266, 7.551, 5.5], [10.173, 7.551, 5.5], [8.72, 1.678, 6.859], [2.906, 1.678, 6.859], [1.453, 4.195, 6.859], [5.813, 1.678, 6.859], [4.36, 4.195, 6.859], [2.906, 6.712, 6.859], [7.266, 4.195, 6.859], [5.813, 6.712, 6.859], [4.36, 9.23, 6.859], [8.72, 6.712, 6.859], [7.266, 9.23, 6.859], [10.173, 9.23, 6.859], [0.0, 0.0, 8.296], [2.907, 0.0, 8.296], [1.453, 2.517, 8.296], [5.813, 0.0, 8.296], [4.36, 2.517, 8.296], [2.907, 5.034, 8.296], [7.267, 2.517, 8.296], [5.813, 5.034, 8.296], [4.36, 7.552, 8.296], [8.72, 5.034, 8.296], [7.267, 7.552, 8.296], [10.173, 7.552, 8.296], [8.726, 1.679, 9.646], [2.915, 1.684, 9.658], [1.456, 4.209, 9.675], [5.816, 1.672, 9.664], [4.355, 4.199, 9.67], [2.896, 6.708, 9.678], [7.275, 4.201, 9.666], [5.815, 6.709, 9.668], [4.361, 9.227, 9.653], [8.724, 6.714, 9.684], [7.272, 9.231, 9.671], [10.167, 9.225, 9.673], [11.633, 10.07, 11.15], [5.801, 10.083, 11.17], [1.467, 2.524, 11.161], [8.716, 10.072, 11.211], [4.375, 2.508, 11.188], [2.899, 5.037, 11.185], [7.291, 2.511, 11.152], [5.821, 5.034, 11.191], [4.352, 7.548, 11.175], [8.712, 5.044, 11.211], [7.242, 7.561, 11.203], [10.155, 7.563, 11.208], [8.751, 1.671, 12.336], [2.919, 1.706, 12.363], [1.434, 4.181, 12.416], [5.882, 1.699, 12.404], [4.37, 4.186, 12.382], [2.894, 6.728, 12.409], [7.27, 4.143, 12.411], [5.773, 6.684, 12.389], [4.346, 9.226, 12.35], [8.68, 6.736, 12.408], [7.227, 9.259, 12.379], [10.206, 9.279, 12.425], [17.381, 13.551, 14.142], [14.741, 12.244, 14.386], [12.004, 11.644, 14.375], [18.125, 10.591, 14.194], [19.5, 17.13, 14.356], [16.876, 16.45, 14.414], [14.468, 15.053, 14.014], [20.253, 14.441, 14.175], [15.592, 9.628, 14.414], [15.878, 19.085, 14.41], [22.146, 17.878, 14.122], [19.202, 12.599, 16.467], [16.641, 11.626, 16.466], [13.962, 10.708, 16.599], [11.294, 9.831, 16.513], [21.196, 16.171, 16.433], [18.525, 15.269, 16.471], [15.839, 14.381, 16.448], [13.175, 13.484, 16.441], [20.391, 18.913, 16.487], [17.728, 18.022, 16.61], [15.042, 17.129, 16.467], [17.575, 13.47, 18.686], [14.932, 12.554, 18.686], [12.29, 11.639, 18.686], [18.367, 10.724, 18.686], [19.424, 17.131, 18.686], [16.782, 16.216, 18.686], [14.139, 15.3, 18.686], [20.217, 14.385, 18.686], [15.725, 9.808, 18.686], [15.989, 18.962, 18.686], [22.067, 18.046, 18.686], [19.292, 12.554, 20.736], [16.65, 11.639, 20.736], [14.007, 10.724, 20.736], [11.365, 9.808, 20.736], [21.142, 16.216, 20.736], [18.5, 15.3, 20.736], [15.857, 14.385, 20.736], [13.215, 13.47, 20.736], [20.349, 18.962, 20.736], [17.707, 18.046, 20.736], [15.064, 17.131, 20.736]]}, "structure_relaxed_by_DFT": {"cell_angstrom": [[8.72, 0.0, 0.0], [2.907, 10.069, 0.0], [0.0, 0.0, 26.236]], "elements": ["W", "W", "W", "W", "W", "W", "W", "W", "W", "W", "W", "W", "C", "C", "C", "C", "C", "C", "C", "C", "C", "C", "C", "C", "W", "W", "W", "W", "W", "W", "W", "W", "W", "W", "W", "W", "C", "C", "C", "C", "C", "C", "C", "C", "C", "C", "C", "C", "W", "W", "W", "W", "W", "W", "W", "W", "W", "W", "W", "W", "C", "C", "C", "C", "C", "C", "C", "C", "C", "C", "C", "C", "Au", "Au", "Au", "Au", "Au", "Au", "Au", "Au", "Au", "Au", "Au", "Au", "Au", "Au", "Au", "Au", "Au", "Au", "Au", "Au", "Au", "Au", "Au", "Au", "Au", "Au", "Au", "Au", "Au", "Au", "Au", "Au", "Au", "Au", "Au", "Au", "Au", "Au", "Au", "Au", "Au", "Au", "Au", "Au"], "positions_angstrom": [[2.906, 10.069, 5.5], [5.813, 10.069, 5.5], [1.453, 2.517, 5.5], [8.72, 10.069, 5.5], [4.36, 2.517, 5.5], [2.906, 5.034, 5.5], [7.266, 2.517, 5.5], [5.813, 5.034, 5.5], [4.36, 7.551, 5.5], [8.72, 5.034, 5.5], [7.266, 7.551, 5.5], [10.173, 7.551, 5.5], [8.72, 1.678, 6.859], [2.906, 1.678, 6.859], [1.453, 4.195, 6.859], [5.813, 1.678, 6.859], [4.36, 4.195, 6.859], [2.906, 6.712, 6.859], [7.266, 4.195, 6.859], [5.813, 6.712, 6.859], [4.36, 9.23, 6.859], [8.72, 6.712, 6.859], [7.266, 9.23, 6.859], [10.173, 9.23, 6.859], [0.0, 0.0, 8.296], [2.907, 0.0, 8.296], [1.453, 2.517, 8.296], [5.813, 0.0, 8.296], [4.36, 2.517, 8.296], [2.907, 5.034, 8.296], [7.267, 2.517, 8.296], [5.813, 5.034, 8.296], [4.36, 7.552, 8.296], [8.72, 5.034, 8.296], [7.267, 7.552, 8.296], [10.173, 7.552, 8.296], [8.723, 1.678, 9.664], [2.905, 1.679, 9.667], [1.448, 4.198, 9.673], [5.81, 1.679, 9.669], [4.356, 4.199, 9.672], [2.902, 6.714, 9.675], [7.266, 4.201, 9.67], [5.816, 6.712, 9.67], [4.362, 9.229, 9.665], [8.721, 6.715, 9.674], [7.273, 9.232, 9.672], [10.173, 9.231, 9.676], [11.624, 10.077, 11.144], [5.814, 10.073, 11.151], [1.458, 2.524, 11.148], [8.718, 10.069, 11.181], [4.367, 2.515, 11.147], [2.905, 5.037, 11.162], [7.272, 2.526, 11.169], [5.816, 5.037, 11.156], [4.353, 7.551, 11.148], [8.712, 5.043, 11.162], [7.262, 7.553, 11.162], [10.166, 7.548, 11.168], [8.725, 1.698, 12.34], [2.918, 1.675, 12.353], [1.445, 4.203, 12.37], [5.84, 1.697, 12.348], [4.36, 4.187, 12.356], [2.904, 6.708, 12.372], [7.266, 4.181, 12.371], [5.803, 6.718, 12.352], [4.354, 9.233, 12.321], [8.702, 6.717, 12.392], [7.251, 9.222, 12.363], [10.177, 9.23, 12.37], [17.351, 14.867, 14.004], [15.741, 12.65, 14.018], [12.854, 12.555, 13.981], [17.769, 10.644, 14.111], [18.974, 17.609, 14.074], [16.062, 17.468, 13.993], [14.28, 15.148, 14.08], [20.138, 15.028, 14.052], [14.774, 10.022, 14.035], [14.756, 20.063, 13.979], [21.79, 17.82, 14.047], [19.084, 12.896, 15.562], [16.595, 11.943, 16.434], [13.791, 11.125, 16.302], [11.065, 10.342, 16.443], [20.981, 16.51, 16.306], [18.379, 15.618, 16.381], [15.724, 14.726, 16.344], [12.979, 13.833, 16.387], [20.162, 19.184, 16.275], [17.489, 18.398, 16.305], [14.819, 17.578, 16.372], [17.404, 13.873, 18.503], [14.762, 12.958, 18.503], [12.119, 12.042, 18.503], [18.197, 11.127, 18.503], [19.254, 17.535, 18.503], [16.611, 16.619, 18.503], [13.969, 15.704, 18.503], [20.046, 14.789, 18.503], [15.554, 10.212, 18.503], [15.818, 19.365, 18.503], [21.896, 18.45, 18.503], [19.122, 12.958, 20.554], [16.479, 12.042, 20.554], [13.837, 11.127, 20.554], [11.194, 10.212, 20.554], [20.971, 16.619, 20.554], [18.329, 15.704, 20.554], [15.686, 14.788, 20.554], [13.044, 13.873, 20.554], [20.178, 19.365, 20.554], [17.536, 18.45, 20.554], [14.894, 17.535, 20.554]]}, "work_of_adhesion_is_capped": "The calculated work to part is larger than the metal's own work of cohesion, so the work of adhesion is the latter. The work to part is the interface's, and a margin of under about 0.1 J/m² doesn't settle which would break first.", "notes_on_the_results": {"warnings": ["The first layer's atoms have moved sideways against one another by 0.8 Å in rms, so that layer has turned or rearranged under the rest of the film, and the results are for that structure. In PET-MAD this placing takes 2.66 J/m² to part, against a median of 2.65 for all 16.", "Relaxed from where they part, the two sides would give 2.85 J/m². The work to part is less, since a side lies lower when it's relaxed as it was first made.", "To fit the cell, the film's area is reduced by over 5%. The metal's surface energy is that strained film's. The comparison with measurements used unstrained ones, so it doesn't test this one.", "The work to part, the contact angle and any cap on the work of adhesion are the strained film's too. A thick film or a drop would shed the strain, and its values would need a less strained cell."]}, "run_times": ["search of a film's placings with PET-MAD (116 atoms): 74 s on 16 vCPUs (AMD EPYC).", "r²SCAN+rVV10 relaxation of a slab, 6 runs (44 to 116 atoms): 99 to 4,974 s each on 16 vCPUs (AMD EPYC, Intel Xeon).", "r²SCAN+rVV10 relaxation of a metal's crystal and slab, 2 runs (8 atoms): 34 to 44 s each on 16 vCPUs (Intel Xeon)."]}